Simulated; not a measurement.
{"formula": "H5As3O10", "space_group": "P-1", "property": "effective masses", "method": {"name": "r²SCAN+rVV10 without spin–orbit coupling or phonons, as the bare bands' conductivity masses, averaged over each edge's carriers at 300 K", "program": "The DFT code and BoltzTraP2 26.3.1", "known_error": "We have no test on bands as narrow as its holes', whose masses depend strongly on the functional, and whose real carriers often hop as small polarons, while in our tests the electrons' masses of 12 semiconductors were 8% off HSE06's."}, "notes": ["A carrier's mass is the harmonic mean over directions.", "The distance to the next band is the least at one k-point, among the states within 0.1 eV of the edge.", "Coordinates of k are in the reciprocal axes of the conventional cell.", "The remaining notes are on the crystal's structure and ground state.", "The gap in r²SCAN+rVV10 is typically 20 to 30% too narrow, by our tests."], "values": {"electron_mass_mₑ": 0.54, "electron_masses_by_direction_mₑ": {"at 8° from [1−1−1]": 0.49, "at 22° from [101]": 0.57, "at 17° from [110]": 0.59}, "electron_mass_within_layers_mₑ": 0.54, "electron_density_of_states_mass_mₑ": 0.53, "effective_density_of_conduction_states_at_300_K_per_cm3": 9.8e+18, "conduction_bottom_at": "Γ", "distance_to_the_next_conduction_band_eV": 2.2, "hole_mass_mₑ": 9.3, "hole_masses_by_direction_mₑ": {"at 10° from a": 4.6, "at 7° from [01−1]": 14, "at 19° from [111]": 28}, "hole_mass_within_layers_mₑ": 7.3, "hole_density_of_states_mass_mₑ": 11, "effective_density_of_valence_states_at_300_K_per_cm3": 9.6e+20, "valence_top_at": "near k = (0.07, 0.15, −0.46)", "distance_to_the_next_valence_band_eV": 0.03}, "structure": {"cell": {"a": 4.666, "b": 5.645, "c": 7.128, "alpha": 100.49, "beta": 98.03, "gamma": 100.67}, "sites": [["H", "1a", 0, 0, 0], ["H", "2i", 0.2205, 0.6654, 0.8937], ["H", "2i", 0.439, 0.3009, 0.3293], ["As", "1f", 0.5, 0, 0.5], ["As", "2i", 0.1079, 0.2591, 0.7727], ["O", "2i", 0.0004, 0.794, 0.021], ["O", "2i", 0.1817, 0.735, 0.3979], ["O", "2i", 0.3228, 0.5515, 0.8169], ["O", "2i", 0.3341, 0.0633, 0.7229], ["O", "2i", 0.3096, 0.1986, 0.3945]], "relaxed_in": "r²SCAN+rVV10", "starting_structure": "a calculated one from the Materials Project"}, "ground_state": {"method": "r²SCAN+rVV10", "program": "dft", "energy_above_hull_meV_per_atom": 0, "magnetic_order": "none"}, "run_times": {"this_property": ["r²SCAN+rVV10 single point with band energies, 5 runs (18 atoms, 60 k-points): from 10 s (bands at 163 k-points) to 13 s (bands at 320 k-points) on 16 vCPUs (AMD EPYC), summing to 56 s.", "r²SCAN+rVV10 single point with band energies (18 atoms, 60 k-points, bands at 1 k-point): 10 s on 4 vCPUs (AMD EPYC).", "BoltzTraP2, band interpolation and Boltzmann transport (18 atoms, 5 bands, 629 irreducible k-points): 18 s on 4 vCPUs (AMD EPYC).", "Together these used 17 vCPU-minutes."]}}